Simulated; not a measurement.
{"formula": "C18H16N2S3", "space_group": "C2/c", "property": "orbital make-up of the electronic states", "method": {"name": "r²SCAN+rVV10, with Löwdin's projections of the states", "program": "our DFT code", "known_error": "In our tests on 61 crystals, our DFT code and VASP agreed within 0.05 eV on a centre and 1 point on a share nine times in ten, but another choice of orbitals often changes a share by 10 to 60% of itself, and typically moves a centre by 0.1 eV, or by 0.3 for an early metal's d and 0.7 for a metal's p."}, "notes": ["Our DFT code projects the states on free atoms' orbitals, made orthogonal by Löwdin's method, and our own script averages over energy, so counts and shares are approximate.", "A shell's centre is the mean energy of the middle 80% of its filled states, over all its element's atoms, and its marks are the means around their 10% and 90% points. Its count includes its share of the bonds, so a formally empty shell has one too.", "What a shell has below the lowest energy that is counted, as in the 2s bands of N, O and F, is left out, so its count can be short.", "Energies are from the valence-band top, and states are counted down to −12 eV. A shell may have gaps between its marks, so its centre is a mean and needn't be a level. Weight in a distant band can pull a mark far out, and the centre too.", "The shares of the highest filled and the lowest empty state are means over any states that are degenerate with them. Those within 0.3 eV can differ, since a flatter band nearby can outweigh that state.", "The rest of the states lies in shells that aren't named, such as most elements' outer s, or in no orbital, as between the atoms.", "The remaining notes are on the crystal's structure and ground state.", "In a crystal of molecules, the gap in r²SCAN+rVV10 was typically 35 to 45% narrower than by G₀W₀ in our tests."], "values": {"filled_shells": {"C 2p": {"electrons_per_atom": 2.8, "centre_eV": -4.93, "lower_mark_eV": -9.1, "upper_mark_eV": -1.2}, "H 1s": {"electrons_per_atom": 0.7, "centre_eV": -5.64, "lower_mark_eV": -9.9, "upper_mark_eV": -2.9}, "N 2p": {"electrons_per_atom": 3.6, "centre_eV": -3.7, "lower_mark_eV": -9.0, "upper_mark_eV": -1.0}, "S 3p": {"electrons_per_atom": 3.9, "centre_eV": -2.94, "lower_mark_eV": -7.1, "upper_mark_eV": -0.2}}, "shares_within_0.3_eV_of_the_valence_band_top_percent": {"S 3p": 79, "C 2p": 12, "H 1s": 3, "N 2p": 3, "the rest": 3}, "shares_within_0.3_eV_of_the_conduction_band_bottom_percent": {"C 2p": 73, "N 2p": 9, "S 3p": 7, "H 1s": 5, "the rest": 6}, "shares_of_the_highest_filled_state_percent": {"S 3p": 77, "C 2p": 15, "H 1s": 3, "N 2p": 2, "the rest": 2}, "shares_of_the_lowest_empty_state_percent": {"C 2p": 67, "N 2p": 11, "S 3p": 9, "H 1s": 8, "the rest": 5}}, "structure": {"cell": {"a": 30.809, "b": 4.893, "c": 11.081, "beta": 110.59}, "sites": [["C", "8f", 0.0475, 0.015, 0.319], ["C", "8f", 0.0472, 0.1132, 0.9436], ["C", "8f", 0.0861, 0.3097, 0.9993], ["C", "8f", 0.1398, 0.3533, 0.6356], ["C", "8f", 0.1464, 0.4265, 0.5199], ["C", "8f", 0.1672, 0.1573, 0.7188], ["C", "8f", 0.1811, 0.298, 0.4871], ["C", "8f", 0.2012, 0.0301, 0.6835], ["C", "8f", 0.208, 0.099, 0.5686], ["H", "8f", 0.0147, 0.2229, 0.928], ["H", "8f", 0.0465, 0.1421, 0.7481], ["H", "8f", 0.0492, 0.0468, 0.5144], ["H", "8f", 0.0791, 0.1325, 0.3362], ["H", "8f", 0.1615, 0.1053, 0.807], ["H", "8f", 0.1859, 0.3527, 0.3977], ["H", "8f", 0.223, 0.1253, 0.2455], ["H", "8f", 0.2345, -0.0063, 0.543], ["N", "8f", 0.1157, 0.3808, 0.946], ["S", "4e", 0, 0.252, 0.25], ["S", "8f", 0.0933, 0.4654, 0.1477]], "relaxed_in": "r²SCAN+rVV10", "starting_structure": "a measured one from the Crystallography Open Database"}, "ground_state": {"method": "r²SCAN+rVV10", "program": "our DFT code", "energy_above_hull_meV_per_atom": 165, "magnetic_order": "none"}, "run_times": {"this_property": ["Our DFT code, r²SCAN+rVV10 single point with density of states (78 atoms, 75 k-points, 864-point k-mesh for the density of states): 10 min on 16 vCPUs (Intel Xeon)."]}}